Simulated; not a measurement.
{"formula": "Sr7Hf(BO3)6", "space_group": "R-3", "property": "point defect", "of": {"defect": "Sr on Hf's site"}, "method": {"name": "r²SCAN supercell at one k-point, searched from several starting structures in PBEsol, relaxed in VASP, given its energies by single points in our DFT code, corrected for its size, and set against HSE06's band edges", "program": "VASP 6.6.1 for the supercells' structures, with our DFT code for their energies, our DFT code for the band edges and the permittivity, and pydefect 0.10.1 for the correction", "known_error": "This sort of defect wasn't checked systematically, but donors' levels deeper than 0.1 eV were 0.4 eV from measured ones on average, and anion vacancies' 0.6 eV, and localised holes were up to 0.8 eV too deep; formation energies were 0.5 eV off for Schottky and Frenkel pairs, nearly all in halides, and a like calculation of neutral oxygen vacancies was 0.8 eV off. All those tests but the oxygen vacancies' had VASP's energies for the supercells, and not our DFT code's. The cells weren't relaxed again in our DFT code, which would usually change the energies only slightly. A capture's relaxation and emission peak are more sensitive to that."}, "notes": ["Charges from +2 to −2 were calculated, in a supercell of 64 atoms whose images lie 9.6 Å apart. There, at one mean-value k-point, away from Γ, VASP relaxed 16 defect structures with PBEsol, and then, with r²SCAN, the best at each charge that the defect held. A relaxation stops, often at its first step in the second functional, once it is predicted to gain under 4 meV more in the first or 8 meV in the second, and that gain is counted. One that runs out of steps may have up to 50 meV left. The size correction (after Kumagai and Oba) uses a static permittivity of 10.5 to 11.1 by axis.", "The remaining notes are on the crystal's structure and ground state.", "The gap in r²SCAN is typically 20 to 30% too narrow, by our tests."], "caution": "Some of these results are doubtful; see the notes after them.", "values": {"host_band_gap_eV": 6.12, "stable_charges": [0, -1, -2], "further_charges_may_be_stable": true, "transition_levels": [{"charges": "0/-1", "above_valence_band_eV": null, "below_conduction_band_eV": null}, {"charges": "-1/-2", "above_valence_band_eV": 2.08, "below_conduction_band_eV": 4.04, "kind": "hole localised at the defect"}], "formation_energy_with_fermi_level_at_valence_band_top_eV": {"0": null, "-1": 3.86, "-2": 5.94}, "formation_energy_with_fermi_level_in_mid_gap_eV": -0.18, "growth_for_these_energies": {"favours_the_defect": "most", "chemical_potentials_from_elements_at_0_K_eV": {"Sr": -5.73, "Hf": -9.46}, "in_equilibrium_with": ["O₂ gas at 1000 K and 1 bar", "solid Sr₃(BO₃)₂ from the Materials Project", "solid SrB₂O₄ from the Materials Project"]}, "opposite_growth": {"chemical_potentials_from_elements_at_0_K_eV": {"Sr": -2.38, "Hf": -2.67}, "in_equilibrium_with": ["solid SrHf(BO₃)₂ from OQMD", "solid HfB₂ from the Materials Project", "solid SrHfO₃ from the Materials Project"], "adds_to_formation_energy_eV": 3.43}, "unpaired_electrons": {"-1": 1, "-2": 0}, "capture_of_a_carrier": {"charge_before": -1, "captures": "electron", "zero_phonon_line_eV": 4.04, "relaxation_energy_eV": 1.16, "mean_phonon_energy_meV": 78, "huang_rhys_factor": null, "classical_barrier_to_nonradiative_capture_eV": 1.78, "emission_peak_if_radiative_eV": 2.88, "emission_width_at_300_K_eV": 0.74}}, "structure": {"cell": {"a": 12.497, "c": 9.413}, "sites": [["Sr", "3a", 0, 0, 0], ["Sr", "18f", 0.0406, 0.4628, 0.316], ["Hf", "3b", 0, 0, 0.5], ["B", "18f", 0.0553, 0.1988, 0.2429], ["O", "18f", 0.0067, 0.7428, 0.7992], ["O", "18f", 0.0399, 0.1561, 0.3844], ["O", "18f", 0.0475, 0.8669, 0.1581]], "relaxed_in": "r²SCAN", "starting_structure": "a calculated one from the Materials Cloud three-dimensional crystals database, as copied in the data set Massive Atomic Diversity"}, "ground_state": {"method": "r²SCAN", "program": "our DFT code", "energy_above_hull_meV_per_atom": 0, "magnetic_order": "none"}, "notes_on_the_results": {"notes": ["Aligned by the mean electrostatic potential, HSE06's valence-band top lies 0.83 eV below r²SCAN's, and its conduction-band bottom 0.30 eV above r²SCAN's, whose gap is 4.99 eV with the supercell's settings. These values leave out spin–orbit coupling, which hardly changes the ground state's gap. Unless it is said below, a deep level stays put while those edges move, so its depth changes by that edge's shift.", "The formation energies and levels are from single points in our DFT code with r²SCAN, at the same k-point, on the structures that VASP relaxed: the perfect cell's and the defect's at charges of +1, 0, −1 and −2, and also as the trapped hole distorts it. The elements' energies are our DFT code's too, as the chemical potentials are. The structures, the spins, the orbitals that decide which states count, the band masses and the relaxation that follows a capture are VASP's. So are r²SCAN's own gap and band edges above, and the energy by which the perfect crystal traps a carrier, which therefore compares only roughly with the energies here.", "The level (0/−1) isn't given: a further hole may well be held like the one before it, but this method can't show how deeply. At the level (−1/−2) the hole is localised on a pair of O that were 2.38 Å apart. Its energy is taken from the orbital that it empties, in the distorted cell with that orbital filled, since r²SCAN would spread it out, and moves with the valence-band top from r²SCAN to HSE06. It isn't known whether the defect can turn positive.", "At a charge of −2, it has 6 O at 2.42 Å, where Hf had 6 O at 2.07 Å. At a charge of −1 the defect has the localised hole. It is shared by two O, which close from 2.38 to 2.21 Å and hold 49% and 37% of its orbital.", "At a charge of −1 the defect can capture an electron from the conduction-band bottom, which frees 4.04 eV. The atoms then move, by 5.1 amu^½ Å in mass-weighted distance, and give 1.16 eV to phonons, so the emission peaks at 2.88 eV. Of that relaxation, 0.39 eV is the correction for the cell's size, mostly for the ions' polarisation beyond it. The motion and its forces are only those within the cell. By the forces that set off that motion, the phonons' mean energy is 78 meV, and so the Huang–Rhys factor is 15. That makes the band 0.71 eV wide at half its height in the cold, and 0.74 eV at 300 K. The two states' parabolas cross 1.8 eV up, which is the classical barrier to capture without light. Any error in HSE06's gap passes into these energies. Stiff modes rule the phonons' mean energy, and far softer ones the atoms' motion, so that Huang–Rhys factor can't be trusted. The electron is taken from its band's edge, though by this method it first traps itself in this crystal, by 0.88 eV, which would lower the zero-phonon line by as much. In our tests in GaN, this method's emission peaks were 0.15 to 0.9 eV too low.", "These further numbers aren't settled. A state at a charge of 0 isn't counted, since this method can't put a further, loosely held hole on the same footing as the trapped first one. If it is counted, then by r²SCAN's own states, at +1, 0, −1 and −2, without the trapped one, (0/−1) lies 0.37 eV above the valence-band top. A carrier in a wide orbital is counted from its band edge there, and moves with it from r²SCAN to HSE06. The energy of so spread a hole depends on the cell. At its one k-point, the perfect crystal's highest filled level lies 0.03 eV below the valence-band top.", "By this method a hole also traps itself in the perfect crystal, by 1.04 eV, so no more than the rest of its depth binds it to the defect.", "These numbers aren't settled, and are only for information. With the Fermi level at the valence-band top, the formation energy came out at 3.64 eV or less at a charge of 0. A bound isn't a run's energy, but that of the next charge with a weakly bound carrier added.", "O₂ is taken as no richer than at 1000 K and 1 bar, and all else is at 0 K. With the Fermi level less than 3.15 eV below the conduction-band bottom its energy is below zero, so it would form until it had pushed the Fermi level back. The supercell's shape and volume were held, and the strain around this Sr reaches its images, so the formation energies may be too high or too low.", "Only the nearest neighbours are listed, so longer bonds may be left out. HSE06 often makes so wide a gap too narrow, by a few tenths of an eV or, in the widest, by over 2 eV, so levels may lie further from one edge or both than is given, and one just inside the true gap may be missed. The edges' error also passes into the formation energies of charged states, and of those with a shallow or localised carrier."]}, "run_times": {"this_property": ["Our DFT code, HSE06 single point with band energies (32 atoms, 3×3×3 k-mesh, bands at 1 k-point): 1.9 min on 16 vCPUs (AMD EPYC).", "Our DFT code, r²SCAN single point with band energies (32 atoms, 54 k-points, bands at 4 k-points): 10 s on 16 vCPUs (AMD EPYC).", "Our DFT code, r²SCAN DFPT Γ-point phonons, permittivity and Born charges with their ground state (32 atoms, 3×3×3 k-mesh, further k-points of its own for the field's response): 76 s on 16 vCPUs (AMD EPYC).", "pydefect, finite-size charge corrections, 20 runs: 2 to 6 s each on 4 vCPUs (AMD EPYC), summing to 58 s.", "Our DFT code, r²SCAN single point, 6 runs (64 atoms, 1 k-point): from 24 s (charged cell) to 48 s (spin-polarised, charged cell) on 4 vCPUs (Intel Xeon), summing to 3.3 min.", "Our DFT code, r²SCAN single point with band energies (32 atoms, 54 k-points, bands at 12 k-points): 25 s on 4 vCPUs (Intel Xeon).", "Its runs, timed or not, include those on the perfect crystal, and any on an element, but not those behind its hull of competing phases."]}}